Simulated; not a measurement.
{"formula": "Sc2PtAl", "space_group": "P4/mmm", "property": "relaxed structure and formation energy", "method": {"name": "r²SCAN", "program": "our DFT code", "known_error": "On alloys and other crystals with few anions or none in our tests, it missed measured formation enthalpies by 0.05 eV per atom and volumes by 1.5% on average. Its competing phases and elements may have used any of our builds. Put on one zero, their energies agreed within 0.13 meV per atom in nine of ten, but about one magnetic run in fifty ended in another state."}, "notes": ["A learned potential took the relaxation's first steps, and DFT finished it. No distortion of lower symmetry was looked for, except any that an order of spins or orbitals brings, so the crystal may be unstable against one.", "The values with spin–orbit coupling rest on a further run, with no atom moved. All the others leave it out. In our tests on six compounds, our DFT code and VASP differed by 0.01 eV per atom on average in the coupling's effect on the formation energy.", "The hull is built from a list of measured and predicted phases of these elements, in the same method. Most of those were relaxed by a learned potential and then loosely by DFT, which in a few left the potential's cell as it was.", "In our tests the cohesive energies of 22 transition metals missed by 0.4 eV per atom on average, and a compound carries its elements' errors in proportion.", "The states at the Fermi level are averaged over about 0.1 eV.", "The formation energy is relative to hcp Sc (ferromagnetic in r²SCAN, unlike the real metal; the moments lower that metal by about 40 meV per Sc atom), fcc Pt and fcc Al."], "values": {"formation_energy_eV_per_atom": -0.908, "energy_above_hull_meV_per_atom": 66, "cohesive_energy_eV_per_atom": 5.24, "band_gap_eV": 0.0, "states_at_fermi_level_per_eV_per_atom": 0.34, "unenhanced_sommerfeld_coefficient_mJ_per_K2_per_mol_of_atoms": 0.8, "density_g_per_cm3": 7.03, "volume_Å3_per_atom": 18.41, "magnetic_order": "none", "formation_energy_with_spin_orbit_eV_per_atom": -0.898, "band_gap_with_spin_orbit_eV": 0.0, "states_at_fermi_level_with_spin_orbit_per_eV_per_atom": 0.34, "dimensions_of_bonding": 3, "is_polar": false, "nearest_neighbours_Å": {"Sc–Pt": 2.84, "Sc–Al": 2.92}, "neighbours": {"Sc": "4 Pt at 2.84 Å, 4 Al at 2.92 Å and 6 Sc (1 at 3.07, 1 at 3.36 and 4 at 3.39 Å)", "Pt": "8 Sc at 2.84 Å and 2 Al at 3.21 Å", "Al": "8 Sc at 2.92 Å and 2 Pt at 3.21 Å"}, "shortest_distances_of_other_pairs_Å": {"Pt–Pt": 3.39, "Al–Al": 3.39}, "lowest_mixture_of_other_formulas": [{"formula": "Sc2Pt", "space_group": "Pnma", "share_of_atoms": 0.375, "formation_energy_eV_per_atom": -1.047, "structure_is_from": "the Materials Project"}, {"formula": "ScPtAl", "space_group": "Pnma", "share_of_atoms": 0.375, "formation_energy_eV_per_atom": -1.232, "structure_is_by_analogy": true}, {"formula": "ScAl", "space_group": "Pbam", "share_of_atoms": 0.25, "formation_energy_eV_per_atom": -0.479, "structure_is_from": "OQMD"}], "energy_above_that_mixture_meV_per_atom": 66}, "structure": {"cell": {"a": 3.387, "c": 6.421}, "sites": [["Sc", "2g", 0, 0, 0.2387], ["Pt", "1c", 0.5, 0.5, 0], ["Al", "1d", 0.5, 0.5, 0.5]], "relaxed_in": "r²SCAN", "before_relaxation": {"source": "a guess, made by putting other elements into a known structure and scaling its cell", "space_group": "P4/mmm", "cell": {"a": 3.378, "c": 6.585}, "sites": [["Sc", "2g", 0, 0, 0.2416], ["Pt", "1c", 0.5, 0.5, 0], ["Al", "1d", 0.5, 0.5, 0.5]]}}, "notes_on_the_results": {"notes": ["Another structure of this formula, one built by analogy in space group Fm-3m, lies 54 meV per atom above the crystal.", "No lower state came from starting with parallel spins."]}, "run_times": {"relaxation_and_ground_state": ["The learned potential PET-MAD, first guess at the structure, which DFT may not use (4 atoms): 16 s on 4 vCPUs (AMD EPYC).", "Our DFT code, r²SCAN single point, 4 runs (4 atoms): from 6 s (432 k-points, light settings) to 9 s (432 k-points, spin-polarised, light settings) on 4 vCPUs (AMD EPYC), summing to 29 s.", "Our DFT code, r²SCAN relaxation (4 atoms, 512 k-points, 7 steps): 12 s on 4 vCPUs (AMD EPYC).", "Our DFT code, r²SCAN relaxation (4 atoms, 2,744 k-points, 5 steps): 10 s on 16 vCPUs (AMD EPYC).", "Our DFT code, r²SCAN single point with band energies (4 atoms, 576 k-points, bands at 269 k-points): 11 s on 4 vCPUs (AMD EPYC).", "Our DFT code, r²SCAN single point with density of states (4 atoms, 2,000 k-points): 15 s on 4 vCPUs (AMD EPYC).", "Our DFT code, r²SCAN+SOC single point with density of states (4 atoms, 2,000 k-points): 15 s on 16 vCPUs (AMD EPYC).", "Together these used 12 vCPU-minutes."]}}